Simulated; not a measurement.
{"formula": "Ba2Hf3S8", "space_group": "C2/m", "property": "Bader charges", "method": {"name": "r²SCAN+rVV10, with Bader's analysis of the density", "program": "our DFT code", "known_error": "In our tests on over 100 crystals, our DFT code's and VASP's mean charges of an element differed by 0.01 e in the median, and by about 0.3 e at most, in perchlorates, where our DFT code's match a calculation with all the electrons."}, "notes": ["Sites are numbered by element in the order of the structure's list, and are given only where an element's atoms differ by 0.05 e or more.", "A Bader charge is not an oxidation state: in a salt it's usually smaller, and in an alloy it also counts how the atoms share the space.", "Our own script averages the atoms' charges, and gives any maximum of the density on a bond between two like atoms of a non-metal or metalloid to those atoms.", "The values leave out spin–orbit coupling.", "The remaining notes are on the crystal's structure and ground state.", "The gap in r²SCAN+rVV10 is typically 20 to 30% too narrow, by our tests."], "values": {"mean_charges_e": {"Ba": 1.53, "Hf": 2.27, "S": -1.23}, "charges_of_unlike_sites_e": {"S1": -1.26, "S2": -1.19, "S3": -1.24}, "mean_basin_volumes_Å3": {"Ba": 28.3, "Hf": 12.3, "S": 31.8}}, "structure": {"cell": {"a": 14.876, "b": 7.57, "c": 6.53, "beta": 108.08}, "sites": [["Ba", "4i", 0.2631, 0, 0.8274], ["Hf", "2a", 0, 0, 0], ["Hf", "4h", 0, 0.2617, 0.5], ["S", "4i", 0.0983, 0, 0.3969], ["S", "4i", 0.3909, 0, 0.5355], ["S", "8j", 0.0987, 0.2317, 0.8921]], "relaxed_in": "r²SCAN+rVV10", "starting_structure": "a calculated one from the Alexandria database"}, "ground_state": {"method": "r²SCAN+rVV10", "program": "our DFT code", "energy_above_hull_meV_per_atom": 54, "magnetic_order": "none"}, "run_times": {"this_property": ["Our DFT code, r²SCAN+rVV10 single point with Bader charges (13 atoms, 120 k-points): 19 s on 16 vCPUs (AMD EPYC)."]}}